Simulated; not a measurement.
{"formula": "Ba2Mg12Ag5", "space_group": "R-3m", "property": "optical response and colour of a metal", "method": {"name": "r²SCAN", "program": "dft", "known_error": "In our tests on 21 metals, its reflectance near 633 nm missed the measured one by 4 percentage points in the median, but by 19 to 28 in copper, TiN and AuAl₂, and in an earlier test by 38 in VN."}, "notes": ["The spectrum is that of independent particles, without local fields or spin–orbit coupling. The free electrons' damping isn't calculated, but taken as 0.1 eV. The transitions between bands are smeared by 0.1 eV, and their lifetimes, which would smooth peaks and dips, are left out.", "A reflectance is a flat surface's at normal incidence, and the colour is that of its mirror reflection in daylight. They and ε are means over polarisations. The film is free-standing and has that mean ε, and the sunlight is AM1.5G. The sphere is far smaller than the wavelength, and a value for a range is a mean over photon energy.", "r²SCAN puts the filled d bands of Ag too high, so any transitions from them begin too low, in a true metal by some tenths of an eV.", "The lowest plasmon is taken as the first energy at which ε₁ rises through zero with an ε₂ under 2, or under 5 if that zero is sharp. The strongest peak of energy loss can lie far higher. Over 8 eV ε₁ often grazes zero, so the plasmon can be many eV wide, and another zero could have counted. Its energy hasn't been tested against measurement."], "structure": {"cell": {"a": 10.292, "c": 14.775}, "sites": [["Ba", "6c", 0, 0, 0.3559], ["Mg", "18f", 0.2846, 0, 0], ["Mg", "18h", 0.1478, 0.8522, 0.1843], ["Ag", "6c", 0, 0, 0.0972], ["Ag", "9d", 0.5, 0, 0.5]], "relaxed_in": "r²SCAN", "starting_structure": "a calculated one from the Alexandria database"}, "values": {"unscreened_plasma_energy_of_free_electrons_eV": 3.43, "least_unscreened_plasma_energy_over_polarisations_eV": 3.11, "polarisation_of_plasmon_and_onset": "along c", "lowest_plasmon_eV": 8.92, "interband_onset_eV": null, "reflectance_percent": {"450 nm": 67, "550 nm": 72, "633 nm": 70, "650 nm": 69}, "permittivity_at_633_nm": {"ε1": -14, "ε2": 17}, "interband_ε2": {"0.5 eV": 131, "0.75 eV": 92, "1 eV": 43, "1.25 eV": 27, "1.5 eV": 18, "2 eV": 16, "3 eV": 6.9, "5 eV": 2.0}, "plasmonic_quality_−ε1/ε2_at_633_nm": 0.81, "colour_CIELAB": {"L*": 88, "a*": -1, "b*": 3, "C*": 3}, "sunlight_absorbed_by_an_opaque_piece_percent": 26, "daylight_through_a_10_nm_film_percent": 28, "width_of_hyperbolic_range_eV": 0.0, "absorption_of_a_small_sphere_in_water_um2_per_um3": {"400 to 700 nm": 19, "700 to 1350 nm": 3.8}, "mean_interband_ε2_from_800_to_2500_nm": 58}, "ground_state": {"method": "r²SCAN", "program": "dft", "energy_above_hull_meV_per_atom": 45, "magnetic_order": "none"}, "notes_on_the_results": {"notes": ["The free electrons' plasma energy is 3.43 eV (3.1 across c and 4.0 along c). The plasmon is given for light polarised along c, where the crystal conducts best. With the transitions between bands, the lowest plasmon lies at 8.92 eV, where that polarisation's ε₁ rises through zero and ε₂, with the free electrons' part, is 0.67.", "For light polarised along c, the ε₂ of the transitions between bands is already over 1 at 0.3 eV, the lowest energy that is looked at, so no onset is given. A clear window, in which it stays under 1 just above the plasmon, is looked for only where the plasmon lies under 5 eV.", "The absorption of a small sphere of it in water has no strong, clear peak between 0.5 and 5 eV, but rises to 228 μm² per μm³ by 5 eV. The sphere's plasmon needs ε₁ near −3.5 and a small ε₂."]}, "run_times": {"this_property": ["r²SCAN single point with independent-particle optics (19 atoms, 175 k-points, 256 bands, k·p interpolation between the k-points): 50 s on 16 vCPUs (AMD EPYC)."]}}